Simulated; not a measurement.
{"formula": "Ba(NH3)(BH4)2", "space_group": "Pnma", "property": "surface energy and band edges", "of": {"face": "(1 0 0)", "termination": "2 H (out of H2B), with B (out of H2B) at 0.65 Å and H at 0.95 Å beneath it as cut"}, "method": {"name": "r²SCAN on a slab, with HSE06 for the band edges that are marked so", "program": "dft", "known_error": "In our tests on ten faces, ionisation energies were on average 0.4 eV off in HSE06 and 0.8 in r²SCAN, and up to 1.1 and 1.7 too low (MgO), and seven faces' affinities 0.3 and 0.4 eV off on average, and up to 0.9 and 1.2; the surface energy is untested."}, "notes": ["The band edges are the crystal's own, and leave out the face's states in the gap.", "The cut isn't flat, but goes round some atoms.", "The cut breaks 13.1 Ba–H (2.83 to 3.10 Å) bonds per nm², for the two new faces together.", "The slab is bare and stoichiometric. A learned potential (PET-OMat) chose its cut and starting positions, from which r²SCAN relaxed it, with its middle held. A reconstruction may have been missed.", "The remaining notes are on the crystal's structure and ground state.", "The gap in r²SCAN is typically 20 to 30% too narrow, by our tests."], "caution": "Some of these results are doubtful; see the notes after them.", "structure": {"cell": {"a": 12.733, "b": 5.007, "c": 9.178}, "sites": [["Ba", "4c", 0.1598, 0.25, 0.073], ["B", "4c", 0.228, 0.25, 0.3921], ["B", "4c", 0.4737, 0.25, 0.6603], ["N", "4c", 0.3813, 0.25, 0.0568], ["H", "4c", 0.1334, 0.25, 0.3718], ["H", "4c", 0.244, 0.25, 0.5233], ["H", "4c", 0.3921, 0.25, 0.7296], ["H", "4c", 0.4032, 0.25, 0.9504], ["H", "4c", 0.4503, 0.25, 0.5306], ["H", "8d", 0.0248, 0.0498, 0.8136], ["H", "8d", 0.0852, 0.5877, 0.6039], ["H", "8d", 0.2328, 0.5518, 0.835]], "relaxed_in": "r²SCAN", "starting_structure": "a measured one from the Crystallography Open Database", "slab": {"atoms": 120, "thickness_A": 25.5, "surface_cell": {"a": 5.01, "b": 9.18, "gamma": 90.0}}}, "values": {"surface_energy_J_per_m2": 0.16, "ionisation_energy_eV": 7.73, "electron_affinity_eV": 1.38, "ionisation_energy_hse06_eV": 8.41, "electron_affinity_hse06_eV": 1.14, "gap_at_face_eV": 6.15, "empty_surface_states_below_conduction_bottom_eV": 0.2, "tensile_surface_stress_averaged_over_directions_N_per_m": 0.1, "outer_atoms_move_out_from_slab_middle_A": {"H": -0.11}}, "ground_state": {"method": "r²SCAN", "program": "dft", "energy_above_hull_meV_per_atom": 0, "magnetic_order": "none"}, "notes_on_the_results": {"notes": ["The gap is wider than any in our tests, so the band edges may be off by more than in those.", "The remaining notes are on the crystal's structure and ground state.", "Its volume ends 5% smaller than in the measured structure from which it began, which is beyond the usual error.", "The crystal's relaxation began in space group P2_12_12_1 with 60 atoms in the primitive cell, and ended within 0.03 Å of the higher symmetry of space group Pnma."]}, "run_times": {"this_property": ["The learned potential PET-OMat, first guess at the structure, which DFT may not use (60 atoms): 11 s on 4 vCPUs (Intel Xeon).", "The learned potential PET-OMat, screening and relaxations of candidate slabs, 4 runs: from 10 min (at most 128 atoms, 1 face) to 36 min (at most 200 atoms, 8 faces) on 16 vCPUs, summing to 71 min.", "r²SCAN relaxation in a fixed cell, 6 runs (8 k-points, cell with vacuum): from 22 s (120 atoms, 4 steps) to 2.4 min (120 atoms, 15 steps) on 16 vCPUs, summing to 6.8 min.", "r²SCAN single point, 12 runs: from 8 s (60 atoms, 6 k-points, cell with vacuum) to 61 s (180 atoms, 8 k-points, cell with vacuum) on 16 vCPUs, summing to 4.6 min.", "r²SCAN single point with band energies, 3 runs (bands at 18 k-points, cell with vacuum): from 54 s (120 atoms, 12 k-points) to 2.9 min (180 atoms, 8 k-points) on 16 vCPUs (Intel Xeon), summing to 6.2 min.", "r²SCAN single point with band energies, 2 runs (60 atoms, bands at 1 k-point): 26 s (8 k-points) and 37 s (16 k-points) on 4 vCPUs (Intel Xeon).", "HSE06 single point with band energies (60 atoms, 8 k-points, bands at 5 k-points): 48 s on 16 vCPUs (Intel Xeon).", "HSE06 single point, 3 runs (cell with vacuum): from 32 s (60 atoms, 6 k-points) to 42 s (120 atoms, 3 k-points) on 16 vCPUs (AMD EPYC), summing to 1.8 min.", "Together these used 24 vCPU-hours.", "These runs were for 3 cuts of its faces together."]}}